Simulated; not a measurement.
{"formula": "BaAu5", "space_group": "P6/mmm", "property": "electron–phonon coupling and superconductivity", "method": {"name": "Harmonic phonons and their coupling to the electrons by linear response in PBEsol, with spin–orbit coupling, and then the isotropic Eliashberg equations, with an assumed μ* of 0.13, the conventional value (arXiv:cond-mat/9604124), which we take at the phonons' root mean square energy", "program": "dft", "known_error": "In our tests on 11 heavy superconductors it gave 0.4 to 3.4 times the measured transition temperatures, and typically 0.8 times."}, "notes": ["The mesh of phonons stands for a supercell 11 Å wide. The electrons' smearing of 0.4 eV, with which the phonons were calculated, can hide a weak charge-density wave. For the sums over the Fermi surface, the phonons and their coupling were interpolated onto a much denser mesh.", "Our own script gets the gap at 0 K, which is Δ and not 2Δ, from the isotropic transition by Mitrović's fit, the coherence length from that gap, and the penetration depth from λ and the plasma energy, as means over directions for a crystal without defects.", "It's in PBEsol since we don't run r²SCAN's linear response with spin–orbit coupling."], "caution": "Some of these results are doubtful; see the notes after them.", "structure": {"cell": {"a": 5.829, "c": 4.538}, "sites": [["Ba", "1a", 0, 0, 0], ["Au", "2c", "1/3", "2/3", 0], ["Au", "3g", 0.5, 0, 0.5]], "relaxed_in": "r²SCAN", "starting_structure": "a measured one from the Crystallography Open Database"}, "values": {"electron_phonon_coupling_lambda": 0.47, "lambda_by_the_element_that_moves": {"Ba": 0.07, "Au": 0.4}, "three_lowest_branches_share_of_lambda_percent": 34, "most_strongly_coupled_share_of_the_zone_that_gives_half_of_lambda_percent": 37, "superconducting_temperature_K": 0.38, "superconducting_temperature_at_other_mu_star_K": {"0.10": 0.71, "0.16": 0.17}, "superconducting_temperature_anisotropic_K": 0.43, "superconducting_temperature_by_mcmillans_formula_K": 0.44, "superconducting_temperature_by_allen_and_dynes_formula_K": 0.45, "superconducting_gap_meV": 0.058, "london_penetration_depth_nm": 54, "coherence_length_nm": 1500, "sommerfeld_coefficient_with_phonon_enhancement_mJ_per_K2_per_mol_of_formula_units": 9.4, "states_of_both_spins_at_fermi_level_per_eV_per_atom": 0.46, "plasma_energy_eV": 4.4, "root_mean_square_fermi_speed_1e6_m_per_s": 0.6, "coupling_weighted_logarithmic_mean_phonon_energy_meV": 7.4, "coupling_weighted_root_mean_square_phonon_energy_meV": 8.9, "lambda_times_mean_square_phonon_energy_meV2": 37, "phonon_energy_below_which_half_of_lambda_lies_meV": 6.8, "highest_phonon_energy_meV": 22}, "measured": ["Measured: superconducting temperature 0.7 K."], "ground_state": {"method": "r²SCAN", "program": "dft", "energy_above_hull_meV_per_atom": 0, "magnetic_order": "none"}, "notes_on_the_results": {"notes": ["The values aren't for the structure given, but for the one to which it relaxes again in PBEsol without spin–orbit coupling, where its volume is 3.9% smaller.", "The anisotropic transition temperature is from equations that let the gap vary over the Fermi surface, and follow the density of states away from the Fermi level. At a quarter of that temperature, the middle 90% of the states at the Fermi level have gaps of 0.053 to 0.074 meV, a spread of 33% of their mean. With a transition under 1 K, that spread is unsure, and isn't among the values.", "With an eighth of the points on the mesh for the Fermi surface, λ comes out 2% higher, and the transition within 0.1 K. The full mesh's density of states is within 3% of the converged one. The phonons' own mesh wasn't refined. At q = (0, 0, 0.5) and q = (0.5, 0, 0.5) in the reciprocal axes of the cell that is given, where a distortion would double the primitive cell, the phonons are merely interpolated, so an instability there could be missed."]}, "run_times": {"this_property": ["PBEsol single point, 2 runs (6 atoms): 4 s (80 k-points) and 12 s (891 k-points) on 4 vCPUs (Intel Xeon).", "PBEsol relaxation (6 atoms, 392 k-points, 5 steps): 12 s on 4 vCPUs (Intel Xeon).", "PBEsol+SOC DFPT electron–phonon coupling with its ground state, Boltzmann resistivity and Eliashberg equations (6 atoms, 324 k-points, 12-point q-mesh, 6,144-point fine k- and q-mesh): 20 min on 60 vCPUs (Intel Xeon).", "Together these used 20 vCPU-hours."]}}